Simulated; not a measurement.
{"formula": "SrGe2As2", "space_group": "R-3m", "property": "band gap", "method": {"name": "HSE06, without phonons or spin–orbit coupling, but for the values that name the coupling", "program": "dft", "known_error": "In our tests on 27 semiconductors to which it gave under 1 eV, HSE06 missed the measured gap by 0.2 eV on average."}, "notes": ["The change that spin–orbit coupling makes to the gap is from HSE06 made self-consistent with it.", "Coordinates of k are in the reciprocal axes of the conventional cell."], "caution": "Some of these results are doubtful; see the notes after them.", "structure": {"cell": {"a": 4.002, "c": 25.592}, "sites": [["Sr", "3a", 0, 0, 0], ["Ge", "6c", 0, 0, 0.2051], ["As", "6c", 0, 0, 0.4143]], "relaxed_in": "r²SCAN+rVV10", "starting_structure": "a calculated one from the Alexandria database"}, "values": {"band_gap_eV": 0.11, "gap_type": "indirect", "valence_top_at": "Γ", "conduction_bottom_at": "zone-boundary point k = (0, 0, 1.5)", "least_direct_gap_eV": 0.14, "least_direct_gap_at": "Γ", "band_gap_with_spin_orbit_eV": 0.09, "gap_type_with_spin_orbit": "indirect, but nearly direct", "least_direct_gap_with_spin_orbit_eV": 0.12}, "ground_state": {"method": "r²SCAN+rVV10", "program": "dft", "energy_above_hull_meV_per_atom": 113, "band_gap_eV": 0.0, "magnetic_order": "none"}, "notes_on_the_results": {"notes": ["In so narrow a gap the coupling may have inverted the bands, which this calculation doesn't check.", "The remaining notes are on the crystal's structure and ground state.", "Another structure of this formula, one built by analogy with a form of BaGe₂As₂, in space group P4_2mc, lies 85 meV per atom below the crystal.", "The ground state's bands, in r²SCAN+rVV10, touch or overlap only slightly, and that functional can close a real gap."]}, "run_times": {"this_property": ["HSE06 single point with band energies, 4 runs (5 atoms, 196 k-points): from 10 s (bands at 3 k-points) to 47 s (bands at 2 k-points) on 16 vCPUs, summing to 2.1 min.", "r²SCAN+SOC single point with band energies (5 atoms, 256 k-points, with a search for the band edges over many further k-points): 6 s on 16 vCPUs (Intel Xeon).", "HSE06+SOC single point (5 atoms, 196 k-points): 2.3 min on 16 vCPUs (Intel Xeon).", "HSE06+SOC single point with band energies, 3 runs (5 atoms, 196 k-points): from 76 s (bands at 3 k-points) to 3.0 min (bands at 7 k-points) on 16 vCPUs, summing to 6.3 min.", "r²SCAN single point, 2 runs (5 atoms): 5 s (100 k-points) and 12 s (800 k-points) on 4 vCPUs (Intel Xeon).", "r²SCAN single point with band energies, 2 runs (5 atoms, 400 k-points): 10 s (bands at 6 k-points) and 21 s (bands at 213 k-points) on 4 vCPUs (Intel Xeon).", "r²SCAN single point with band energies (5 atoms, 400 k-points, bands at 610 k-points): 8 s on 16 vCPUs (Intel Xeon).", "Together these used 3.0 vCPU-hours."]}}